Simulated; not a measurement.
{"formula": "SrCo2C2", "space_group": "I4/mmm", "property": "relaxed structure and formation energy", "method": {"name": "r²SCAN", "program": "dft", "known_error": "On alloys and other crystals with few anions or none in our tests, it missed measured formation enthalpies by 0.05 eV per atom and volumes by 1.5% on average. Its competing phases and elements may have used any of our builds. Put on one zero, their energies agreed within 0.13 meV per atom in nine of ten, but about one magnetic run in fifty ended in another state."}, "notes": ["A learned potential took the relaxation's first steps, and DFT finished it. No distortion of lower symmetry was looked for, except any that an order of spins or orbitals brings, so the crystal may be unstable against one.", "The hull is built from a list of measured and predicted phases of these elements, in the same method. Most of those were relaxed by a learned potential and then loosely by DFT, which in a few left the potential's cell as it was.", "In our tests the cohesive energies of 22 transition metals missed by 0.4 eV per atom on average, and a compound carries its elements' errors in proportion.", "The states at the Fermi level are averaged over about 0.1 eV.", "Our list of phases has no other structure of this formula, so none was compared.", "r²SCAN puts the magnetic metals Cr, Fe and Co too low in energy beside many of their compounds, so one that has been made can seem unstable, most of all where that element is among its competing phases. In our tests, the formation energies of CoSb, Co₂P, Zr₂Co, HfCo₂, FeGe, FeSi and Cr₃Si lay about 0.1 to 0.2 eV per atom above measured ones, but those of Pt's alloys with Cr or Fe (CrPt₃, FePt, FePt₃ and Fe₃Pt) lay about as far below."], "structure": {"cell": {"a": 3.359, "c": 10.856}, "sites": [["Sr", "2a", 0, 0, 0], ["Co", "4d", 0, 0.5, 0.25], ["C", "4e", 0, 0, 0.3365]], "relaxed_in": "r²SCAN", "before_relaxation": {"source": "a calculated one, made by putting other elements into a structure from the Materials Project or the Crystallography Open Database and relaxing it with the learned potential PET-OMat", "space_group": "I4/mmm", "cell": {"a": 3.388, "c": 10.869}, "sites": [["Sr", "2a", 0, 0, 0], ["Co", "4d", 0, 0.5, 0.25], ["C", "4e", 0, 0, 0.3377]]}}, "values": {"formation_energy_eV_per_atom": -0.01, "energy_above_hull_meV_per_atom": 79, "cohesive_energy_eV_per_atom": 5.31, "band_gap_eV": 0.0, "states_at_fermi_level_per_eV_per_atom": 0.23, "unenhanced_sommerfeld_coefficient_mJ_per_K2_per_mol_of_atoms": 0.54, "density_g_per_cm3": 6.22, "volume_Å3_per_atom": 12.25, "magnetic_order": "none", "dimensions_of_bonding": 3, "is_polar": false, "nearest_neighbours_Å": {"Co–C": 1.92, "Sr–C": 2.97}, "neighbours": {"Sr": "8 C at 2.97 Å and 8 Co at 3.19 Å [SrC₈ cube]", "Co": "4 C at 1.92 Å, 4 Co at 2.38 Å and 4 Sr at 3.19 Å [CoC₄ tetrahedron, angles 104 to 122°]", "C": "4 Co at 1.92 Å and 4 Sr at 2.97 Å"}, "shortest_distances_of_other_pairs_Å": {"Sr–Sr": 3.36}, "lowest_mixture_of_other_formulas": [{"formula": "Sr2C3", "space_group": "C2/m", "share_of_atoms": 0.444, "formation_energy_eV_per_atom": -0.172, "structure_is_from": "our own calculations"}, {"formula": "Co", "share_of_atoms": 0.4}, {"formula": "SrC6", "space_group": "P6_3/mmc", "share_of_atoms": 0.156, "formation_energy_eV_per_atom": -0.081, "structure_is_from": "the Materials Project"}], "energy_above_that_mixture_meV_per_atom": 79}, "notes_on_the_results": {"notes": ["Through its 8 C, Sr shares faces with 4 Sr, edges with 4 Sr and 8 Co, and corners with 16 Co. Through its 4 C, Co shares edges with 4 Sr and 4 Co, and corners with 8 Sr and 4 Co (Co–C–Co 122°).", "The formation energy is relative to fcc Sr (ferromagnetic in r²SCAN, unlike the real metal; the moments lower that metal by about 8 meV per Sr atom), ferromagnetic fcc Co (lower in r²SCAN than its usual form) and graphite.", "The relaxed crystal is itself among the listed phases, one from Alexandria.", "No lower state came from starting with parallel or opposed spins.", "Its electrons could fill whole bands, but these overlap the next by at least 1.75 eV."]}, "run_times": {"relaxation_and_ground_state": ["r²SCAN single point, 10 runs: from 5 s (5 atoms, 147 k-points, spin-polarised) to 11 s (5 atoms, 1,728 k-points) on 4 vCPUs (AMD EPYC), summing to 89 s.", "r²SCAN relaxation (5 atoms, 800 k-points, 5 steps): 8 s on 4 vCPUs (AMD EPYC).", "r²SCAN single point with band energies (5 atoms, 800 k-points, bands at 278 k-points): 12 s on 4 vCPUs (AMD EPYC).", "Together these used 7.3 vCPU-minutes."]}}